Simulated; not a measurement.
{"formula": "MgZrO3", "space_group": "Pnma", "property": "spin–orbit splittings at the band edges", "method": {"name": "r²SCAN with spin–orbit coupling", "program": "dft", "known_error": "In our tests on 11 semiconductors with no atom heavier than tellurium, r²SCAN's split-off energies were typically 5% under the measured ones (in Carrier and Wei, arXiv:cond-mat/0403409), while its gaps are usually too narrow, and its spin splittings have had only one test against measurement (Sakano et al., arXiv:1205.3005)."}, "notes": ["The bands, and so the gap, were made self-consistent with spin–orbit coupling, with no atom moved.", "The crystal has an inversion, which with time reversal keeps every level twofold, so no band's spins are split.", "The remaining notes are on the crystal's structure and ground state.", "The gap in r²SCAN is typically 20 to 30% too narrow, by our tests."], "caution": "The crystal's structure or ground state is in some doubt; see the notes after the results.", "structure": {"cell": {"a": 5.48, "b": 7.848, "c": 5.328}, "sites": [["Mg", "4c", 0.0369, 0.25, 0.4952], ["Zr", "4a", 0, 0, 0], ["O", "4c", 0.4136, 0.25, 0.3671], ["O", "8d", 0.1727, 0.5715, 0.3324]], "relaxed_in": "r²SCAN", "starting_structure": "a calculated one from the Open Quantum Materials Database"}, "values": {"r²SCAN_gap_without_the_coupling_eV": 4.56, "r²SCAN_gap_with_the_coupling_eV": 4.56, "valence_top_at": "Γ", "conduction_bottom_at": "Γ", "valence_spin_splitting_meV": 0, "valence_spin_splitting_coefficient_α_eV_Å": 0, "conduction_spin_splitting_meV": 0, "conduction_spin_splitting_coefficient_α_eV_Å": 0}, "ground_state": {"method": "r²SCAN", "program": "dft", "energy_above_hull_meV_per_atom": 131, "magnetic_order": "none"}, "notes_on_the_results": {"notes": ["Without the coupling, neither edge is a threefold level that lies clear of the other bands, so no split-off energy is given.", "The remaining notes are on the crystal's structure and ground state.", "Another structure of this formula, one from Alexandria in space group R3c, lies 84 meV per atom below the crystal."]}, "run_times": {"this_property": ["r²SCAN+SOC single point with band energies (20 atoms, 36 k-points, with a search for the band edges over many further k-points): 12 s on 16 vCPUs (AMD EPYC)."]}}